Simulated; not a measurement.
{"formula": "Co4Ir", "space_group": "I4/m", "property": "magnetic moments under pressure", "method": {"name": "r²SCAN, from cells of slightly less and more volume with the shape and atoms relaxed, at 0 K", "program": "dft", "known_error": "In our tests of r²SCAN on three strongly magnetic metals, the net moment's fall with pressure was within 12% of the measured one in two of them, but three times too small in YFe₂, and in 29 crystals whose d ln m/d ln V was 1 or more, another meta-GGA found no magnetic order in half, and typically differed by a factor of two in the rest."}, "notes": ["The values leave out spin–orbit coupling.", "The remaining notes are on the crystal's structure and ground state.", "r²SCAN puts the magnetic metals Cr, Fe and Co too low in energy beside many of their compounds, so one that has been made can seem unstable, most of all where that element is among its competing phases.", "The magnetic orders were compared without spin–orbit coupling, which is strong on Ir, and can change which is lowest.", "r²SCAN can give a metal moments that are too large, or that the real one lacks, and can choose the wrong order."], "values": {"log_moment_slope_with_log_volume": 0.4, "hydrostatic_bulk_modulus_GPa": 221}, "structure": {"cell": {"a": 5.714, "c": 3.61}, "sites": [["Co", "8h", 0.1956, 0.4016, 0], ["Ir", "2a", 0, 0, 0]], "relaxed_in": "r²SCAN", "starting_structure": "a calculated one from the Alexandria database"}, "ground_state": {"method": "r²SCAN", "program": "dft", "energy_above_hull_meV_per_atom": 23, "magnetic_order": "ferromagnetic"}, "notes_on_the_results": {"notes": ["With 2% less and more volume (steps of 0.02 in ln V), and the shape and atoms relaxed, in the same magnetic order, the pressure changes by +4.60 and −4.22 GPa, which is a bulk modulus of 221 GPa. Each 1% of volume changes a by 0.34% and c by 0.32%.", "The integral of the spin density's size, which is 1.92 μB per atom, changes by −0.81% when squeezed and by +0.78% when stretched, so d ln m/d ln V is 0.40. The net moment changes by −0.067 and +0.062 μB per formula unit."]}, "run_times": {"this_property": ["r²SCAN relaxation in a fixed cell, 5 runs (5 atoms, 1,440 k-points, spin-polarised): from 15 s (1 step) to 24 s (3 steps) on 16 vCPUs (AMD EPYC), summing to 93 s."]}}